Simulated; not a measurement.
{"formula": "Zr2SbP", "space_group": "P6_3/mmc", "property": "surface energy and work function", "of": {"face": "(0 0 0 1)", "terminations": ["Zr, with P at 1.37 Å beneath it as cut", "Sb, with Zr at 1.96 Å beneath it as cut"]}, "method": {"name": "r²SCAN on a slab", "program": "dft", "known_error": "In our r²SCAN tests, work functions were 0.2 eV too low on average and up to 0.7 (37 faces of 16 crystals), and five elements' mean surface energies within 21% of measurement; compounds' are untested."}, "notes": ["The surface stress is rough: in our test on one face of a metal, it went from 0.8 to 1.9 N/m with the mesh and the thickness.", "The cut breaks 23.5 Zr–Sb (2.96 Å) bonds per nm², for the two new faces together.", "The slab's two sides differ, so its energy and stress are their means, and any pair of numbers is in the order of the terminations.", "The slab is bare and stoichiometric. A learned potential (PET-OMat) chose its cut and starting positions, from which r²SCAN relaxed it, with its middle held. A reconstruction may have been missed, and no other thickness was tried.", "The values leave out spin–orbit coupling."], "values": {"mean_surface_energy_J_per_m2": 2.06, "work_function_eV": [4.0, 5.33], "mean_tensile_surface_stress_averaged_over_directions_N_per_m": 3.4, "outer_atoms_move_out_from_slab_middle_A": [{"Zr": -0.07}, {"Sb": 0.2}]}, "structure": {"cell": {"a": 3.843, "c": 13.328}, "sites": [["Zr", "4f", "1/3", "2/3", 0.6029], ["Sb", "2c", "1/3", "2/3", 0.25], ["P", "2a", 0, 0, 0]], "relaxed_in": "r²SCAN", "starting_structure": "a calculated one from the Materials Project", "slab": {"atoms": 8, "thickness_A": 13.3, "surface_cell": {"a": 3.84, "b": 3.84, "gamma": 120.0}}}, "ground_state": {"method": "r²SCAN", "program": "dft", "energy_above_hull_meV_per_atom": 0, "magnetic_order": "none"}, "notes_on_the_results": {"notes": ["Another cut of this face gives 1.71 J/m²."]}, "run_times": {"this_property": ["The learned potential PET-OMat, first guess at the structure, which DFT may not use (8 atoms): 12 s on 4 vCPUs (AMD EPYC).", "The learned potential PET-OMat, screening and relaxations of candidate slabs, 3 runs (at most 112 atoms): from 19 s (1 face) to 4.2 min (13 faces) on 16 vCPUs, summing to 5.2 min.", "r²SCAN relaxation in a fixed cell, 3 runs (cell with vacuum): from 31 s (16 atoms, 60 k-points, 5 steps) to 71 s (32 atoms, 30 k-points, 6 steps) on 16 vCPUs (AMD EPYC), summing to 2.3 min.", "r²SCAN relaxation in a fixed cell (8 atoms, 100 k-points, cell with vacuum, 4 steps): 22 s on 4 vCPUs (AMD EPYC).", "r²SCAN single point, 4 runs: from 19 s (16 atoms, 675 k-points) to 90 s (32 atoms, 60 k-points, cell with vacuum) on 16 vCPUs (AMD EPYC), summing to 2.9 min.", "r²SCAN single point, 4 runs (8 atoms): from 16 s (1,125 k-points) to 94 s (1,260 k-points) on 4 vCPUs (AMD EPYC), summing to 3.4 min.", "Together these used 3.0 vCPU-hours.", "These runs were for 4 cuts of its faces together."]}}